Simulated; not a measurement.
{"material": "amorphous LaAlO₃", "defect": "C in place of O", "method": "These results are calculated by density functional theory, in the hybrid HSE06 unless a key names another functional. The film is modelled by 6 periodic cells, with no surface, which were chosen from 8 for a low energy and a wide gap. First the learned potential PET-MAD-S 1.6 quenched them from the melt at about 60 K/ps, with springs to keep hot anions from pairing. r²SCAN then aged each by keeping whichever of over 100 local disturbances lowered it, and r²SCAN+rVV10 relaxed it to zero stress. Plain r²SCAN then relaxed its atoms once more. Each site is a random O atom of a cell. The film only relaxes about the defect, and isn't melted or annealed with it, so an impurity that was there during growth may be bonded otherwise. Our plane-wave PAW DFT code relaxed each charge at fixed volume and spin, first in r²SCAN (500 eV) from distorted starts and from the neighbouring charges' structures, and then in HSE06 (450 eV) from the best of those, at the k-point (¼, ¼, ¼), with Γ too for the band edges. Spin–orbit coupling and zero-point motion are left out. Charged cells have Kumagai and Oba's correction, and vertical levels that of Gake et al., both in our own code, with the film's dielectric constants from perturbation theory in r²SCAN, at Γ in one to three of its cells.", "known_error": "In our tests, mostly on vacancies, H and main-group guests in oxides and nitrides, a site's thermodynamic level in HSE06 moved by 0.05 eV in VASP at the same structures (root mean square), by 0.2 in a cell four times as large, and by 0.2 with 60% more starts, which moved a mean of six sites by 0.1. Most hardly moved, and a few by 1 eV or more. Those starts moved HSE06's vertical levels by 0.4 eV, and formation energies in both HSE06 and r²SCAN by 0.2, apart from two sites in Si₃N₄. Where we compared them, HSE06's gaps of such cells lay from about 1.5 eV under measured ones (SiO₂ and AlN) to about 1 over (Nb₂O₅), so whether a level near an edge is in a real film's gap isn't settled.", "check_against_measurements": "In HSE06, eleven vertical levels in amorphous oxides were 0.9 eV from measured absorption, photoemission and detrapping energies (root mean square), which misses our bar of 0.6, though an absorption also has the attraction that these leave out. The error in a change was 1.2 eV, against 2.1 for predicting none. HSE06's thermodynamic levels in two silicate glasses failed against redox potentials in melts: under 80% of pairs were in order, and changes were worse than predicting none. A melt compensates each charge and these cells don't, and the errors follow the defect's charge, by about 1 eV for each unit.", "definitions": "A level is the Fermi level at which two relaxed charges are equal in energy, whatever barrier lies between them. A vertical level keeps the atoms of its first charge, and has no attraction between electron and hole. Each method's edges are its own highest filled and lowest empty levels of the same cell with nothing added. They can be tail states, and they and the film's own traps can lie on the miscoordinated atoms that a fast quench leaves. U is the level at which a charge gains an electron less that at which it loses one. It is given only at sites where every carrier is on or beside the defect, so its mean needn't be the difference of the mean levels. A carrier counts as spread if under about half of it lies in a sphere of 15 atoms' volume. So small a cell can't hold a shallow, hydrogen-like state. A state with no unpaired electron is spin-restricted. Each method has its own state of each charge, which is the lowest that it found, except that one with a spread carrier has to be 0.7 eV lower to count, and one with a carrier trapped elsewhere 0.5 eV. Charges that weren't tried can be lower, as the film itself can trap further carriers. A bond is any contact within 0.45 Å of the covalent radii's sum that no third atom bridges at over 80°. Formation energies have the Fermi level at the method's own valence edge, and exchange atoms with graphite and O₂ molecules. They leave out what the glass itself gained, where undoing the defect shows a gain. An atom's spin or share is that in its Voronoi cell.", "charges_tried": ["+2", "+1", "0", "−1", "−2"], "site": "2 of 6", "place_angstrom": [5.54, 5.1, 8.67], "bonds_of_the_O_that_was_there_in_r2scan": "Al at 1.74, La at 2.34, La at 2.50, La at 2.85 Å", "the_host_cells_atoms_by_number_of_bonds_in_r2scan": {"Al": {"4": 21}, "La": {"6": 4, "7": 9, "8": 5, "9": 3}, "O": {"3": 17, "4": 43, "5": 3}}, "structure_before_relaxing_made_from_the_r2scan_host": {"lattice_angstrom": [[11.411, -0.065, 0.473], [-0.072, 11.292, -0.058], [0.481, -0.054, 11.593]], "positions_angstrom": {"Al1": [11.92, 5.52, 1.99], "Al2": [7.65, 8.76, 8.84], "Al3": [3.62, 9.73, 10.02], "Al4": [2.26, 4.85, 5.57], "Al5": [9.8, 1.09, 1.59], "Al6": [4.79, 3.87, 7.69], "Al7": [2.15, 7.43, 3.64], "Al8": [1.24, 0.4, 2.74], "Al9": [10.94, 6.61, 10.83], "Al10": [7.54, 11.59, 9.66], "Al11": [1.24, 2.41, 1.08], "Al12": [5.51, 10.56, 7.52], "Al13": [8.91, 5.59, 6.35], "Al14": [5.72, 2.47, 2.83], "Al15": [5.04, 7.95, 3.65], "Al16": [11.21, 4.38, 7.81], "Al17": [11.03, 9.11, 3.89], "Al18": [5.98, 10.92, 4.45], "Al19": [9.51, 6.64, 3.52], "Al20": [9.07, 0.08, 4.43], "Al21": [2.03, 7.95, 8.75], "La22": [8.03, 2.12, 7.08], "La23": [11.22, 7.58, 7.05], "La24": [10.89, 3.4, 4.6], "La25": [10.33, 2.48, 10.2], "La26": [11.61, 0.79, 6.89], "La27": [2.59, 9.81, 5.88], "La28": [4.68, 11.22, 0.88], "La29": [6.4, 4.93, 4.74], "La30": [2.49, 4.85, 9.91], "La31": [4.94, 7.1, 7.62], "La32": [2.52, 1.21, 9.29], "La33": [8.25, 9.52, 1.08], "La34": [7.91, 5.55, 9.33], "La35": [8.18, 4.66, 1.39], "La36": [7.71, 8.44, 5.52], "La37": [4.89, 7.22, 0.02], "La38": [5.85, 3.12, 10.69], "La39": [0.9, 8.65, 0.45], "La40": [3.65, 1.87, 5.25], "La41": [10.57, 10.08, 9.61], "La42": [3.56, 4.71, 2.23], "O43": [9.11, 0.75, 8.87], "O44": [8.82, 0.12, 2.7], "O45": [9.65, 6.81, 5.29], "O46": [10.56, 2.89, 7.22], "O47": [4.68, 3.48, 3.88], "O48": [9.83, 9.89, 4.88], "O49": [9.22, 5.48, -0.69], "O50": [0.68, 5.33, 6.11], "O51": [7.92, 3.22, 9.22], "O52": [4.08, 0.08, 10.56], "O53": [10.43, 5.29, 2.9], "O54": [11.34, 1.49, 2.53], "O55": [7.36, 6.26, 6.75], "O56": [5.52, 7.23, 5.2], "O57": [8.68, 4.12, 5.49], "O58": [3.75, 9.01, 11.64], "O59": [9.81, 11.26, 0.18], "O60": [1.78, 3.25, 4.93], "O61": [10.53, 8.25, 11.41], "O62": [6.6, 7.56, 9.55], "O63": [9.93, 1.41, 5.13], "O64": [9.84, 5.5, 7.81], "O65": [6.07, 9.25, 0.84], "O66": [1.69, 0.32, 4.42], "O67": [11.75, 6.11, 0.35], "O68": [5.41, 0.83, 3.42], "O69": [0.8, 8.3, 4.4], "O70": [10.1, 8.11, 2.78], "O71": [1.58, 6.9, 2.04], "O72": [3.97, 3.02, 9.0], "O73": [4.21, 9.69, 8.34], "O74": [3.37, 7.13, 9.54], "O75": [4.88, 10.88, 5.86], "O76": [2.4, 1.2, 1.7], "O77": [0.5, 7.11, 8.93], "O78": [2.4, 7.83, 7.04], "O79": [4.92, 2.62, 1.3], "O80": [9.18, 8.35, 8.1], "O81": [8.06, 9.93, 10.06], "O82": [2.54, 0.83, 6.97], "O83": [7.84, 6.34, 3.25], "O84": [6.92, 0.94, 11.19], "O85": [3.41, 8.65, 3.8], "O86": [6.45, 0.52, 8.38], "O87": [5.79, 3.03, 6.52], "O88": [11.96, 4.01, 9.31], "O89": [1.6, 2.62, 10.98], "O90": [6.64, 9.19, 7.42], "O91": [9.86, 2.6, 12.53], "O92": [7.56, -0.02, 5.32], "O93": [6.94, 5.09, 11.51], "O94": [2.67, 5.9, 4.26], "O95": [6.22, 9.33, 3.75], "O96": [4.9, 6.7, 2.41], "O97": [0.39, 9.89, 7.0], "O98": [1.85, 9.47, 9.71], "O99": [3.58, 5.05, -0.03], "O100": [11.72, 0.84, 9.28], "O101": [1.25, 4.02, 1.84], "O102": [11.96, 10.05, 2.72], "O103": [3.56, 4.73, 6.75], "O104": [7.18, 3.36, 3.02], "C105": [5.54, 5.1, 8.67]}}, "gap_in_hse06_ev": 5.29, "gap_in_r2scan_ev": 4.23, "levels": [{"charges": "+2/+1", "above_valence_edge_in_hse06_ev": 3.09, "below_conduction_edge_in_hse06_ev": 2.2, "above_valence_edge_in_r2scan_ev": 2.18}, {"charges": "+1/0", "above_valence_edge_in_hse06_ev": 3.7, "below_conduction_edge_in_hse06_ev": 1.6, "above_valence_edge_in_r2scan_ev": 2.92}, {"charges": "0/−1", "above_valence_edge_in_hse06_ev": 3.56, "below_conduction_edge_in_hse06_ev": 1.74, "above_valence_edge_in_r2scan_ev": 2.52}, {"charges": "−1/−2", "above_valence_edge_in_hse06_ev": 3.91, "below_conduction_edge_in_hse06_ev": 1.38, "above_valence_edge_in_r2scan_ev": 3.16}, {"charges": "+1/−1", "above_valence_edge_in_hse06_ev": 3.63, "below_conduction_edge_in_hse06_ev": 1.67, "above_valence_edge_in_r2scan_ev": 2.72}], "vertical_levels": [{"from_charge": "+1", "to_charge": "+2", "above_valence_edge_in_hse06_ev": 1.6, "below_conduction_edge_in_hse06_ev": 3.7}, {"from_charge": "+1", "to_charge": "0", "above_valence_edge_in_hse06_ev": 4.83, "below_conduction_edge_in_hse06_ev": 0.47}, {"from_charge": "0", "to_charge": "+1", "above_valence_edge_in_hse06_ev": 2.52, "below_conduction_edge_in_hse06_ev": 2.78}, {"from_charge": "−1", "to_charge": "0", "above_valence_edge_in_hse06_ev": 1.9, "below_conduction_edge_in_hse06_ev": 3.4}, {"from_charge": "−1", "to_charge": "−2", "above_valence_edge_in_hse06_ev": 4.83, "below_conduction_edge_in_hse06_ev": 0.46}, {"from_charge": "−2", "to_charge": "−1", "above_valence_edge_in_hse06_ev": 2.98, "below_conduction_edge_in_hse06_ev": 2.31}], "u_by_charge_in_hse06_ev": {"+1": 0.61, "0": -0.14, "−1": 0.35}, "states_in_hse06": [{"charge": "+2", "unpaired_electrons": 0, "carriers": "on or beside the defect", "lowest_of_the_charges_tried_at_fermi_levels": "below 3.09 eV", "formation_energy_in_r2scan_ev": 3.56, "correction_included_in_hse06_ev": 0.34, "bonds_of_the_added_C": "O at 1.42, O at 1.53, Al at 2.00, La at 2.57 Å", "new_bonds_between_anions": ["O51–C105 at 1.42 Å", "O55–C105 at 1.53 Å"], "other_minima": [{"uncorrected_energy_over_this_in_hse06_ev": 0.06, "unpaired_electrons": 0}], "unpaired_electrons_tried_in_either_method": [0, 2], "starts": {"HSE06": 2, "r²SCAN": 13}, "largest_force_ev_per_angstrom": 0.008, "relaxed_positions_of_atoms_that_moved_over_0.15_angstrom": {"Al2": [7.68, 8.92, 8.83], "Al3": [3.58, 9.84, 9.92], "Al6": [4.83, 3.86, 7.45], "Al9": [11.05, 6.58, 10.93], "Al10": [7.49, 11.84, 9.59], "Al13": [8.84, 5.42, 6.5], "Al16": [11.34, 4.32, 7.76], "Al19": [9.43, 6.58, 3.67], "La22": [7.89, 2.11, 6.89], "La25": [10.57, 2.51, 10.35], "La28": [4.64, 11.36, 0.73], "La32": [2.53, 1.47, 9.12], "La34": [8.16, 5.95, 9.51], "La36": [7.7, 8.56, 5.36], "La37": [4.97, 7.39, 0.06], "La38": [5.82, 3.38, 10.74], "La40": [3.56, 1.82, 5.09], "La41": [10.71, 9.98, 9.75], "O43": [8.8, 1.63, 9.03], "O45": [9.4, 6.75, 5.46], "O46": [10.74, 2.89, 7.0], "O49": [9.43, 5.34, -0.62], "O51": [7.2, 3.97, 8.45], "O52": [3.89, 0.2, 10.42], "O55": [7.22, 5.91, 7.07], "O58": [3.8, 9.11, 11.53], "O62": [6.6, 7.77, 9.59], "O64": [9.88, 5.34, 7.88], "O65": [6.17, 9.4, 0.73], "O70": [9.82, 8.15, 3.03], "O72": [4.13, 3.32, 8.99], "O80": [9.18, 8.14, 8.4], "O81": [8.22, 10.25, 9.8], "O83": [7.81, 6.19, 3.27], "O84": [6.71, 1.13, 11.04], "O86": [6.48, 0.52, 8.23], "O87": [5.55, 2.74, 6.31], "O88": [12.19, 3.84, 9.18], "O93": [7.1, 5.22, 11.49], "O99": [3.72, 5.13, -0.07], "C105": [6.37, 5.02, 7.98]}}, {"charge": "+1", "unpaired_electrons": 1, "carriers": "on or beside the defect", "lowest_of_the_charges_tried_at_fermi_levels": "above 3.09 eV and below 3.63 eV", "formation_energy_in_r2scan_ev": 5.74, "correction_included_in_hse06_ev": 0.08, "bonds_of_the_added_C": "O at 1.39, Al at 1.96, La at 2.50, La at 2.54 Å", "new_bonds_between_anions": ["O51–C105 at 1.39 Å"], "atoms_with_most_spin": [{"atom": "C105", "spin": 0.63}, {"atom": "O51", "spin": 0.13, "from_the_added_atom_angstrom": 1.4, "bonds": "C at 1.39, La at 2.39, La at 2.58, La at 2.64 Å"}], "other_minima": [{"uncorrected_energy_over_this_in_hse06_ev": 1.32, "unpaired_electrons": 1, "carriers": "some trapped elsewhere in the film"}], "unpaired_electrons_tried_in_either_method": [1, 3], "starts": {"HSE06": 2, "r²SCAN": 16}, "largest_force_ev_per_angstrom": 0.038, "relaxed_positions_of_atoms_that_moved_over_0.15_angstrom": {"Al2": [7.74, 8.95, 8.82], "Al6": [4.72, 3.76, 7.57], "Al10": [7.47, 11.87, 9.62], "La22": [7.9, 2.17, 6.92], "La25": [10.57, 2.51, 10.37], "La31": [5.14, 7.09, 7.65], "La34": [8.15, 5.94, 9.44], "La38": [5.78, 3.36, 10.76], "La41": [10.73, 9.95, 9.72], "O43": [8.75, 1.71, 9.08], "O46": [10.68, 2.89, 7.03], "O49": [9.4, 5.38, -0.63], "O51": [7.09, 3.98, 8.56], "O55": [7.43, 6.44, 6.74], "O62": [6.66, 7.8, 9.59], "O65": [6.2, 9.37, 0.74], "O70": [9.98, 8.14, 2.87], "O74": [3.47, 7.04, 9.44], "O80": [9.28, 8.2, 8.46], "O81": [8.25, 10.3, 9.79], "O84": [6.71, 1.11, 11.1], "O87": [5.59, 2.81, 6.38], "O88": [12.07, 3.92, 9.22], "O90": [6.78, 9.25, 7.34], "O93": [7.09, 5.21, 11.49], "C105": [6.05, 4.9, 8.44]}}, {"charge": "0", "unpaired_electrons": 0, "carriers": "on or beside the defect", "formation_energy_in_r2scan_ev": 8.66, "bonds_of_the_added_C": "O at 1.49, Al at 1.92, La at 2.35, La at 2.48 Å", "new_bonds_between_anions": ["O51–C105 at 1.49 Å"], "other_minima": [{"uncorrected_energy_over_this_in_hse06_ev": 0.11, "unpaired_electrons": 0}, {"uncorrected_energy_over_this_in_hse06_ev": 0.55, "unpaired_electrons": 2}], "unpaired_electrons_tried_in_either_method": [0, 2], "starts": {"HSE06": 3, "r²SCAN": 19}, "largest_force_ev_per_angstrom": 0.026, "relaxed_positions_of_atoms_that_moved_over_0.15_angstrom": {"Al2": [7.73, 8.95, 8.82], "Al10": [7.47, 11.86, 9.64], "La22": [7.88, 2.2, 6.98], "La25": [10.58, 2.53, 10.38], "La31": [5.16, 6.99, 7.69], "La34": [8.09, 5.89, 9.4], "La38": [5.74, 3.39, 10.71], "La41": [10.71, 9.96, 9.71], "O43": [8.78, 1.66, 9.09], "O46": [10.67, 2.9, 7.05], "O49": [9.37, 5.37, -0.63], "O51": [7.04, 3.9, 8.67], "O55": [7.5, 6.52, 6.7], "O62": [6.67, 7.79, 9.59], "O65": [6.19, 9.37, 0.75], "O79": [4.83, 2.75, 1.32], "O80": [9.29, 8.24, 8.44], "O81": [8.23, 10.28, 9.83], "O84": [6.73, 1.11, 11.12], "O87": [5.58, 2.82, 6.4], "O90": [6.76, 9.26, 7.35], "O93": [7.06, 5.23, 11.52], "O103": [3.43, 4.65, 6.8], "C105": [5.99, 4.94, 8.47]}}, {"charge": "−1", "unpaired_electrons": 1, "carriers": "on or beside the defect", "lowest_of_the_charges_tried_at_fermi_levels": "above 3.63 eV and below 3.91 eV", "formation_energy_in_r2scan_ev": 11.18, "correction_included_in_hse06_ev": 0.09, "bonds_of_the_added_C": "Al at 1.92, La at 2.31, La at 2.76, La at 2.82, La at 2.91 Å", "atoms_with_most_spin": [{"atom": "C105", "spin": 0.72}, {"atom": "La31", "spin": 0.11, "from_the_added_atom_angstrom": 2.3, "bonds": "C at 2.31, O at 2.54, O at 2.56, O at 2.57, O at 2.67, O at 2.69, O at 2.72, O at 2.74 Å"}], "unpaired_electrons_tried_in_either_method": [1], "starts": {"HSE06": 1, "r²SCAN": 15}, "largest_force_ev_per_angstrom": 0.015, "relaxed_positions_of_atoms_that_moved_over_0.15_angstrom": {"Al3": [3.66, 9.56, 10.02], "Al4": [2.12, 4.66, 5.47], "Al21": [2.0, 8.1, 8.75], "La24": [10.79, 3.36, 4.48], "O49": [9.13, 5.71, -0.61], "O52": [4.19, -0.06, 10.51], "O60": [1.56, 3.14, 4.73], "O74": [3.42, 7.6, 9.66], "O98": [1.83, 9.62, 9.73], "O99": [3.45, 5.22, 0.04], "O103": [3.36, 4.06, 6.52], "C105": [5.18, 5.22, 8.83]}}, {"charge": "−2", "unpaired_electrons": 0, "lowest_of_the_charges_tried_at_fermi_levels": "above 3.91 eV", "formation_energy_in_r2scan_ev": 14.34, "correction_included_in_hse06_ev": 0.41, "bonds_of_the_added_C": "Al at 1.88, La at 2.29, La at 2.57, La at 2.81, La at 2.85, La at 3.24 Å", "unpaired_electrons_tried_in_either_method": [0], "starts": {"HSE06": 1, "r²SCAN": 8}, "largest_force_ev_per_angstrom": 0.018, "relaxed_positions_of_atoms_that_moved_over_0.15_angstrom": {"Al3": [3.64, 9.55, 10.04], "Al4": [2.13, 4.68, 5.5], "Al21": [1.98, 8.09, 8.75], "La30": [2.65, 4.81, 9.84], "La32": [2.59, 1.04, 9.32], "O49": [9.11, 5.67, -0.64], "O52": [4.18, -0.08, 10.55], "O60": [1.58, 3.14, 4.79], "O72": [3.99, 2.82, 8.98], "O74": [3.4, 7.6, 9.66], "O99": [3.39, 5.23, 0.07], "O103": [3.39, 4.13, 6.56], "C105": [5.25, 5.24, 8.87]}}]}